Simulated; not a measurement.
{"material": "amorphous Hf₀.₆La₀.₄O₁.₅₄N₀.₁₇ on GaN", "family": "amorphous insulators on GaN and silicon carbide", "design": {"channel": "GaN", "host": "Hf", "guest": "La", "share": 0.4, "nitrogen": 0.1}, "what": "one cell of amorphous Hf₀.₆La₀.₄O₁.₅₄N₀.₁₇", "formula": "Hf21La14N6O54", "method": "Quenched from the melt with the learned potential PET-MAD, which also gave the vibrations, and relaxed with its cell in r²SCAN (our DFT code). The gap with vibrations is from one snapshot, so its difference from the gap at rest is noisy. A gap is at Γ. It passes over one filled level for every 20 anions, and up to as many empty ones that are spread over fewer than ten atoms. The optical permittivity is from r²SCAN in VASP.", "check_against_measurements": {"summary": "Barriers for holes were compared with 18 photoemission values from three groups, mostly of simple oxides on GaN. A change of insulator within one group's values was 0.63 eV off, against 1.03 eV for predicting no change, but among the metal oxides alone it was hardly better than predicting no change. Barriers for electrons failed the same check (1.6 eV off, no better than no change), and oxynitrides, the interface's own dipole and the other properties are unchecked.", "properties": {"barrier for holes": {"bar": "missed, with an error in a change of 0.63 eV, where 0.5 was allowed and predicting no change gives 1.03", "least_change_taken_as_resolved": "0.65 eV"}}, "failed": {"barrier for electrons": "an error in a change of 1.63 eV, against a bar of 0.50 and 1.60 for predicting no change"}}, "known_limit": "Against 12 measured cases on GaN and SiC, ten of this method's conduction edges were within about 0.8 eV, as often high as low. MgO's was about 3 eV too low, and that of an oxide of Al and Ti 1.5 eV too high. So a change in the barrier for electrons between insulators was no better than predicting none.", "caveats": ["By our own rule, a cell is partly crystallised if its cations' strongest Bragg peak is over half a perfect crystal's. Glassy ones have 0.15 to 0.4 of it, and some lie between.", "The hybrid's gaps of these glasses can miss those of real films by about 2 eV either way. Silica's is 9.9 eV against a measured 8.9 (Afanas'ev and Stesmans, 2000), and MgO's barriers on GaN are 2.3 eV for holes and 0.1 for electrons, against a measured 1.2 and 2.8 (Supardan and colleagues, 2019)."], "quench_ps": 13.8, "partly_crystallised": false, "density_g_cm3": 7.843, "optical_permittivity_zz": 4.432, "gap_ev": {"r2scan": 3.82, "hse06": 4.665, "dielectric_dependent_pbe0": 5.205, "dielectric_dependent_pbe0_with_vibrations": 4.95}, "cations": {"Hf": {"anions_around": 5.714, "median_bond_angstrom": 2.077}, "La": {"anions_around": 7.071, "median_bond_angstrom": 2.539}}, "largest_force_left_ev_angstrom": 0.047, "structure_from_learned_potential": {"lattice_angstrom": [[11.179, 0.0, 0.0], [0.0, 11.179, 0.0], [0.0, 0.0, 11.179]], "sites_fractional": [["La", 0.5853, 0.714, 0.0063], ["Hf", 0.9932, 0.2814, 0.3397], ["O", 0.6001, 0.8338, 0.781], ["Hf", 0.4914, 0.2308, 0.0609], ["O", 0.1929, 0.525, 0.1869], ["N", 0.0906, 0.2268, 0.1892], ["O", 0.5945, 0.0998, 0.9593], ["Hf", 0.2445, 0.1588, 0.8585], ["O", 0.2602, 0.1552, 0.5248], ["La", 0.538, 0.9192, 0.3759], ["O", 0.6628, 0.2849, 0.5054], ["O", 0.0938, 0.2379, 0.9437], ["Hf", 0.6981, 0.6628, 0.3744], ["O", 0.1993, 0.0013, 0.1955], ["O", 0.6393, 0.2324, 0.1679], ["O", 0.6135, 0.7702, 0.2579], ["O", 0.3097, 0.9483, 0.4032], ["O", 0.5212, 0.3634, 0.9499], ["O", 0.9469, 0.1761, 0.7534], ["O", 0.9988, 0.633, 0.5665], ["Hf", 0.6393, 0.6953, 0.6693], ["O", 0.8423, 0.6294, 0.265], ["La", 0.2666, 0.8548, 0.8265], ["O", 0.875, 0.9634, 0.6797], ["Hf", 0.931, 0.7968, 0.6177], ["O", 0.1522, 0.051, 0.7217], ["La", 0.7494, 0.0465, 0.0872], ["O", 0.1568, 0.9953, 0.9433], ["O", 0.7822, 0.3091, 0.961], ["La", 0.399, 0.4976, 0.2885], ["Hf", 0.9336, 0.3203, 0.8652], ["La", 0.0531, 0.5783, 0.3591], ["La", 0.0878, 0.6003, 0.8255], ["Hf", 0.9322, 0.9553, 0.3688], ["N", 0.3348, 0.1459, 0.0122], ["O", 0.7366, 0.0388, 0.3455], ["O", 0.5562, 0.3804, 0.7062], ["Hf", 0.5463, 0.9974, 0.8222], ["O", 0.3167, 0.6723, 0.8856], ["O", 0.9793, 0.4542, 0.9835], ["O", 0.8169, 0.2786, 0.3081], ["Hf", 0.1078, 0.391, 0.0902], ["Hf", 0.9955, 0.0055, 0.8061], ["La", 0.2933, 0.1783, 0.3153], ["N", 0.6061, 0.5072, 0.341], ["O", 0.4398, 0.8938, 0.9531], ["O", 0.3001, 0.8377, 0.623], ["Hf", 0.5809, 0.4507, 0.5224], ["O", 0.4122, 0.3849, 0.4836], ["O", 0.0701, 0.9092, 0.4924], ["O", 0.3829, 0.049, 0.7652], ["O", 0.4821, 0.6016, 0.6029], ["O", 0.9408, 0.9874, 0.1895], ["La", 0.8057, 0.158, 0.6093], ["La", 0.4625, 0.2076, 0.6122], ["O", 0.2205, 0.4741, 0.9623], ["N", 0.7248, 0.5662, 0.5476], ["O", 0.7171, 0.5467, 0.0023], ["O", 0.0516, 0.8265, 0.7595], ["O", 0.3014, 0.7989, 0.1486], ["O", 0.1592, 0.3542, 0.3896], ["Hf", 0.656, 0.1994, 0.3429], ["La", 0.7734, 0.4329, 0.1638], ["Hf", 0.319, 0.6664, 0.5626], ["Hf", 0.2659, 0.6334, 0.0573], ["O", 0.8246, 0.6929, 0.7171], ["O", 0.7518, 0.8474, 0.0396], ["O", 0.9651, 0.121, 0.4344], ["O", 0.4024, 0.3082, 0.1991], ["O", 0.4349, 0.5921, 0.0981], ["N", 0.232, 0.5521, 0.6652], ["O", 0.9507, 0.3936, 0.4958], ["O", 0.0962, 0.7081, 0.0097], ["O", 0.9799, 0.4327, 0.2247], ["Hf", 0.2162, 0.8287, 0.3035], ["Hf", 0.6669, 0.4275, 0.8648], ["Hf", 0.2145, 0.9867, 0.5588], ["La", 0.1677, 0.358, 0.5942], ["O", 0.4801, 0.0308, 0.1875], ["O", 0.5892, 0.5909, 0.8175], ["O", 0.5005, 0.1314, 0.4113], ["O", 0.0404, 0.7971, 0.2847], ["N", 0.2603, 0.6735, 0.3906], ["O", 0.8473, 0.8261, 0.4556], ["Hf", 0.353, 0.9769, 0.0864], ["Hf", 0.0697, 0.0797, 0.0885], ["O", 0.6245, 0.0894, 0.6889], ["Hf", 0.8777, 0.5026, 0.6169], ["O", 0.0174, 0.4292, 0.7392], ["La", 0.9183, 0.7546, 0.1088], ["La", 0.389, 0.4845, 0.8049], ["O", 0.299, 0.2908, 0.7529], ["O", 0.6113, 0.7794, 0.5085], ["O", 0.9257, 0.0474, 0.9665], ["O", 0.7991, 0.3855, 0.7409]]}, "structure_after_r2scan": {"lattice_angstrom": [[11.29, 0.238, 0.411], [0.238, 11.088, 0.104], [0.411, 0.104, 11.254]], "sites_fractional": [["La", 0.582, 0.712, 0.0007], ["Hf", 0.9872, 0.2859, 0.3434], ["O", 0.6055, 0.8341, 0.7778], ["Hf", 0.4882, 0.2243, 0.0658], ["O", 0.1909, 0.5237, 0.1851], ["N", 0.0908, 0.2283, 0.19], ["O", 0.601, 0.095, 0.9573], ["Hf", 0.2503, 0.1544, 0.8581], ["O", 0.255, 0.1531, 0.529], ["La", 0.532, 0.9214, 0.3633], ["O", 0.66, 0.279, 0.5003], ["O", 0.0914, 0.2325, 0.9455], ["Hf", 0.689, 0.6589, 0.3671], ["O", 0.1923, 0.005, 0.2065], ["O", 0.6352, 0.2278, 0.1689], ["O", 0.6007, 0.7633, 0.2523], ["O", 0.3105, 0.9447, 0.4013], ["O", 0.5187, 0.359, 0.9513], ["O", 0.9549, 0.1771, 0.7538], ["O", 0.0004, 0.6327, 0.5597], ["Hf", 0.6349, 0.6953, 0.6624], ["O", 0.8397, 0.6385, 0.2582], ["La", 0.2714, 0.8438, 0.83], ["O", 0.8729, 0.9686, 0.6858], ["Hf", 0.9311, 0.7991, 0.618], ["O", 0.1593, 0.0354, 0.7334], ["La", 0.7542, 0.0518, 0.0775], ["O", 0.1873, 0.9914, 0.9643], ["O", 0.7882, 0.3004, 0.9626], ["La", 0.3994, 0.4961, 0.2903], ["Hf", 0.9417, 0.3194, 0.8656], ["La", 0.0479, 0.5815, 0.3551], ["La", 0.0785, 0.601, 0.8309], ["Hf", 0.9266, 0.9619, 0.3708], ["N", 0.3385, 0.1545, 0.005], ["O", 0.7372, 0.031, 0.3332], ["O", 0.5603, 0.3706, 0.7042], ["Hf", 0.5479, 0.9977, 0.8246], ["O", 0.3554, 0.6724, 0.8964], ["O", 0.9769, 0.4525, 0.9887], ["O", 0.8197, 0.2754, 0.2931], ["Hf", 0.109, 0.3926, 0.0911], ["Hf", 0.9926, 0.0013, 0.7994], ["La", 0.2874, 0.1734, 0.3142], ["N", 0.6066, 0.5022, 0.3423], ["O", 0.4413, 0.8941, 0.9536], ["O", 0.3022, 0.8351, 0.6217], ["Hf", 0.5811, 0.4493, 0.5256], ["O", 0.4042, 0.4028, 0.502], ["O", 0.073, 0.9162, 0.488], ["O", 0.3879, 0.0458, 0.7643], ["O", 0.4818, 0.6046, 0.6126], ["O", 0.9408, 0.9896, 0.1899], ["La", 0.8017, 0.1749, 0.6235], ["La", 0.4614, 0.2011, 0.6081], ["O", 0.2199, 0.4809, 0.9592], ["N", 0.7218, 0.5628, 0.5432], ["O", 0.7081, 0.537, 0.9978], ["O", 0.0463, 0.8202, 0.7568], ["O", 0.2945, 0.7982, 0.1496], ["O", 0.1563, 0.3497, 0.3888], ["Hf", 0.6619, 0.1962, 0.3398], ["La", 0.7819, 0.4343, 0.1562], ["Hf", 0.3212, 0.6646, 0.5614], ["Hf", 0.2711, 0.6336, 0.0572], ["O", 0.82, 0.6881, 0.7076], ["O", 0.7561, 0.8475, 0.0415], ["O", 0.9469, 0.1261, 0.4395], ["O", 0.3941, 0.3093, 0.201], ["O", 0.4353, 0.5913, 0.1067], ["N", 0.2316, 0.5663, 0.6793], ["O", 0.9429, 0.3973, 0.4941], ["O", 0.1131, 0.7214, 0.9989], ["O", 0.98, 0.4369, 0.2274], ["Hf", 0.2122, 0.8296, 0.3107], ["Hf", 0.6652, 0.422, 0.8684], ["Hf", 0.212, 0.9832, 0.5592], ["La", 0.1778, 0.3699, 0.5886], ["O", 0.4581, 0.0418, 0.1835], ["O", 0.5955, 0.5844, 0.8117], ["O", 0.5016, 0.1348, 0.4074], ["O", 0.0405, 0.7983, 0.289], ["N", 0.2564, 0.6688, 0.3945], ["O", 0.8479, 0.837, 0.4685], ["Hf", 0.3421, 0.9792, 0.0816], ["Hf", 0.0723, 0.0804, 0.0926], ["O", 0.6243, 0.0919, 0.6884], ["Hf", 0.8735, 0.5101, 0.6192], ["O", 0.0152, 0.4337, 0.7368], ["La", 0.9268, 0.7726, 0.1102], ["La", 0.3921, 0.4797, 0.802], ["O", 0.2949, 0.2899, 0.7475], ["O", 0.6038, 0.7793, 0.5002], ["O", 0.9419, 0.0318, 0.9678], ["O", 0.8025, 0.3819, 0.7416]]}, "run_times": ["r²SCAN and HSE06 on the channel's crystal in our DFT code (4 atoms): 11 s on 16 vCPUs (Intel Xeon).", "melt, quench and vibrations of the glass with PET-MAD, 6 runs (95 atoms): 2,082 to 2,188 s each on 4 vCPUs (AMD EPYC).", "r²SCAN relaxation of the glass in our DFT code, 6 runs (95 atoms): 188 to 1,425 s each on 16 vCPUs (AMD EPYC, Intel Xeon).", "levels of the glass in our DFT code, once with HSE06 and twice with dielectric-dependent PBE0, 6 runs (95 atoms): 432 to 1,003 s each on 16 vCPUs (AMD EPYC, Intel Xeon).", "melt and quench of the insulator on the channel with PET-MAD, 10 runs (277 atoms): 626 to 1,708 s each on 16 vCPUs (AMD EPYC, Intel Xeon).", "r²SCAN relaxation of the stack in our DFT code, 10 runs (367 atoms): 410 to 1,575 s each on 16 vCPUs (AMD EPYC, Intel Xeon)."]}